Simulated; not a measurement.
{"material": "amorphous SiO₂/largely crystalline HfO₂ with an oxide layer of 75% Ra and 25% Ta", "family": "dipole layers between amorphous silica and largely crystalline hafnia", "design": {"dopant": "Ra", "codopant": "Ta", "share": 25}, "added_cations_1e14_per_cm2": {"Ra": 5.44, "Ta": 1.81}, "method": "Learned potentials made this structure. NEP89 quenched the two films, and PET-MAD relaxed them, and then, with every mass set to 25 u, melted the middle of the stack at 5000 K, held it at 3200 K for 4.5 ps, cooled it to 1400 K in 9 ps and then to 100 K, and relaxed it. r²SCAN at 500 eV (PAW, Γ point, dipole correction) then relaxed it for up to 12 steps, towards 0.12 eV/Å. Atoms tagged 0 stayed where the potentials put them, and those tagged 2 moved as one body. The undoped stacks' and crystalline oxides' values were calculated beforehand in the DFT code, with the same PAW files. A threshold shift is the vacuum step of a blank, which is the same stack with a layer of HfO₂, less this stack's.", "check_against_measurements": "This method missed its check: for six elements, differences between mean shifts were 0.32 V off, where 0.25 was allowed and predicting no change gives 0.44. That supports a large change's direction, and not its size. The other quantities are unchecked. No measured shift was compared for Ra.", "limits": "There is no silicon channel, gate metal or fixed charge, and the layer was put at the interface by hand. The potentials have no explicit long-range electrostatics. PET-MAD's energies favour large dipoles more than r²SCAN's do, so it probably exaggerates differences between layers. The slab's free faces can set its gap. The melt's height is fixed by an assumed volume for each oxide, which the added thickness mostly repeats.", "note": "This is one small glass. Its step scatters from glass to glass by 0.6 to 1.2 V, depending on the layer, so only the mean of many is a prediction. A state's shares are as the DFT code divides it among the atoms, and another division would give other shares.", "zero_of_the_shifts": "The blank only adds HfO₂ to HfO₂, which should shift nothing, yet its vacuum step lies 0.26 ± 0.05 V from that of the stack with no layer, for an unknown cause. So the zero of these shifts is unsure by about that much, and those from the blank were mostly more negative than the measured ones.", "threshold_shift_of_all_cells_V": {"mean": -0.951, "standard_error": 0.089, "cells": 128, "mean_from_the_stack_with_no_layer": -0.686}, "r2SCAN": {"vacuum_step_hafnia_less_silica_eV": -1.327, "slab_gap_eV": 4.046, "highest_filled_state_shares": {"Si": 0.02, "O": 0.95, "Hf": 0.0, "Ra": 0.03, "Ta": 0.0}, "lowest_empty_state_shares": {"Si": 0.0, "O": 0.34, "Hf": 0.16, "Ra": 0.01, "Ta": 0.48}, "threshold_shift_V": -0.278, "largest_force_left_eV_per_angstrom": 0.444, "dopants": {"Ra": {"effective_coordination_number": 6.19, "oxygen_bond_angstrom": 2.824, "share_of_its_oxygens_on_Si": 0.36, "share_of_its_oxygens_on_Hf": 0.6}, "Ta": {"effective_coordination_number": 5.81, "oxygen_bond_angstrom": 2.009, "share_of_its_oxygens_on_Si": 0.0, "share_of_its_oxygens_on_Hf": 0.92}}, "Si_O_Si_bridges": 45, "oxygens_on_one_Si": 6, "O_O_bonds": 0}, "structure_from_the_learned_potentials": {"cell_angstrom": [10.5, 10.5, 30.0], "elements": "Si Si O O Si O O Si O Si Si Si O O O O Si Si O O O O Si O O O O O Si O Si O O O O O Si O Si O Si O O O O O O O O O Si O Si Si Si Si O Si O O O O O Si Si O O O O O O Si O Hf O Hf O O O O O O O O O Hf O Hf Hf O O O O O O Hf Hf O Hf Hf O O O O O O Hf Hf O Hf Hf Hf O O Hf O Hf O O Hf O Hf O O Hf Hf O Hf O O O O O O Hf O O O O Hf O Hf O O Ra O O O O Ta O O O Ra Ra Ra Ta O O Ra O Ra O", "tags": "0110000100011010001011010101101001010110101110000001011100011110110101012221211111212112122112121111211222211121222122222222121122211122112211111111111111111111111", "positions_angstrom": [[4.136, 7.156, 6.356], [9.496, 1.099, 14.375], [7.942, 3.134, 11.56], [8.192, 3.64, 8.674], [0.783, 10.255, 6.008], [3.46, 0.611, 9.04], [5.888, 6.121, 8.574], [4.038, 6.495, 11.74], [10.328, 5.417, 7.952], [1.398, 2.364, 6.501], [1.23, 7.497, 5.927], [7.344, 10.2, 12.38], [8.795, 1.136, 15.852], [1.045, 3.868, 6.077], [2.575, 2.882, 10.07], [9.166, 0.664, 8.873], [3.33, 0.616, 7.432], [4.938, 7.411, 8.971], [8.532, 0.452, 13.248], [4.761, 0.127, 6.893], [9.668, 2.663, 13.732], [0.374, 6.06, 12.396], [5.347, 4.935, 7.552], [3.557, 0.844, 11.486], [4.253, 4.158, 8.461], [0.47, 0.504, 14.588], [7.31, 9.97, 7.109], [1.275, 6.551, 9.966], [9.237, 8.369, 10.865], [4.71, 5.647, 6.236], [8.76, 3.625, 10.2], [0.608, 2.029, 7.882], [0.932, 1.259, 5.372], [1.108, 0.703, 10.172], [3.703, 7.352, 7.914], [3.626, 5.072, 11.002], [5.804, 9.42, 7.177], [5.087, 2.887, 10.693], [9.285, 5.845, 12.043], [8.168, 1.87, 6.727], [10.491, 1.495, 9.278], [9.794, 10.191, 6.604], [7.182, 3.155, 14.26], [6.288, 0.774, 11.713], [2.63, 7.308, 12.146], [0.265, 6.257, 5.483], [1.03, 7.616, 7.556], [5.348, 8.243, 6.109], [2.071, 10.156, 7.026], [5.714, 8.797, 8.681], [7.937, 3.423, 7.1], [10.084, 2.721, 10.222], [8.584, 0.428, 7.351], [2.63, 1.264, 10.221], [3.915, 3.815, 10.022], [1.191, 7.156, 11.47], [6.418, 3.913, 6.924], [10.377, 4.962, 6.39], [2.784, 7.264, 5.499], [4.621, 7.415, 10.537], [0.292, 8.526, 11.47], [9.184, 5.128, 10.6], [8.563, 7.252, 11.855], [0.256, 6.779, 8.721], [4.988, 1.718, 11.844], [8.235, 9.606, 11.089], [2.973, 2.084, 6.803], [9.528, 7.724, 9.37], [0.846, 8.879, 5.156], [4.835, 6.266, 13.061], [8.918, 4.305, 6.146], [8.282, 3.387, 13.152], [3.582, 0.304, 24.78], [10.202, 7.302, 23.316], [6.068, 2.053, 23.016], [8.619, 5.635, 20.644], [6.066, 5.552, 23.023], [0.491, 4.253, 17.204], [7.042, 2.24, 19.066], [9.984, 3.828, 21.117], [5.165, 0.69, 17.493], [4.524, 2.171, 19.56], [0.817, 9.051, 23.024], [9.894, 6.858, 16.463], [0.814, 5.553, 23.029], [3.615, 8.933, 20.796], [5.189, 3.68, 17.489], [2.289, 2.053, 24.408], [5.921, 0.574, 19.402], [8.83, 3.801, 24.784], [8.791, 2.058, 22.82], [2.966, 2.377, 15.751], [2.132, 10.332, 20.391], [3.544, 2.06, 22.824], [7.445, 0.488, 20.846], [10.202, 3.802, 23.313], [2.962, 1.772, 20.72], [9.741, 2.279, 19.014], [0.712, 3.734, 19.345], [8.555, 2.228, 20.641], [6.067, 9.052, 23.021], [4.235, 8.591, 18.962], [1.872, 5.415, 19.182], [3.542, 9.05, 22.827], [3.58, 3.802, 24.782], [8.788, 5.551, 22.828], [2.288, 5.551, 24.413], [3.474, 7.671, 17.282], [2.203, 7.494, 20.912], [8.319, 9.167, 20.711], [2.288, 9.051, 24.411], [0.662, 8.762, 20.26], [8.83, 0.305, 24.774], [8.829, 7.302, 24.786], [7.537, 9.051, 24.409], [10.054, 10.443, 21.164], [10.205, 0.303, 23.307], [6.389, 3.801, 24.834], [3.539, 5.551, 22.826], [7.539, 2.053, 24.404], [3.579, 7.301, 24.781], [4.955, 0.303, 23.31], [6.392, 0.304, 24.834], [1.139, 3.801, 24.84], [3.14, 5.52, 20.739], [7.537, 5.551, 24.411], [7.041, 5.602, 19.017], [5.788, 3.981, 19.531], [1.142, 0.303, 24.834], [1.139, 7.304, 24.844], [6.389, 7.303, 24.836], [2.268, 6.231, 16.486], [4.662, 0.237, 21.094], [4.516, 5.748, 19.254], [4.951, 3.802, 23.309], [8.791, 9.048, 22.826], [7.448, 3.925, 20.848], [4.701, 4.089, 21.197], [0.817, 2.054, 23.021], [4.952, 7.3, 23.31], [4.863, 7.32, 21.142], [3.863, 2.218, 17.466], [9.943, 7.421, 21.192], [2.118, 2.171, 18.739], [2.908, 10.495, 13.97], [4.571, 2.221, 13.293], [6.551, 9.263, 13.38], [1.466, 8.039, 18.309], [2.139, 3.595, 20.907], [0.624, 6.261, 17.609], [5.541, 7.219, 17.356], [3.632, 9.009, 15.986], [7.407, 7.302, 20.72], [6.644, 9.298, 15.865], [8.169, 3.555, 16.886], [1.359, 4.246, 14.737], [5.912, 7.221, 19.305], [9.83, 5.509, 19.059], [9.528, 9.041, 19.104], [5.03, 4.326, 14.61], [6.682, 9.135, 19.215], [0.315, 0.245, 17.386], [8.697, 4.985, 13.263]]}, "structure_after_r2SCAN": {"cell_angstrom": [10.5, 10.5, 30.0], "elements": "Si Si O O Si O O Si O Si Si Si O O O O Si Si O O O O Si O O O O O Si O Si O O O O O Si O Si O Si O O O O O O O O O Si O Si Si Si Si O Si O O O O O Si Si O O O O O O Si O Hf O Hf O O O O O O O O O Hf O Hf Hf O O O O O O Hf Hf O Hf Hf O O O O O O Hf Hf O Hf Hf Hf O O Hf O Hf O O Hf O Hf O O Hf Hf O Hf O O O O O O Hf O O O O Hf O Hf O O Ra O O O O Ta O O O Ra Ra Ra Ta O O Ra O Ra O", "tags": "0110000100011010001011010101101001010110101110000001011100011110110101012221211111212112122112121111211222211121222122222222121122211122112211111111111111111111111", "positions_angstrom": [[4.136, 7.156, 6.356], [9.695, 0.618, 13.984], [7.928, 2.985, 11.453], [8.192, 3.64, 8.674], [0.783, 10.255, 6.008], [3.46, 0.611, 9.04], [5.888, 6.121, 8.574], [3.992, 6.475, 11.71], [10.328, 5.417, 7.952], [1.398, 2.364, 6.501], [1.23, 7.497, 5.927], [7.175, 10.034, 12.248], [9.184, 0.407, 15.52], [1.045, 3.868, 6.077], [2.556, 2.884, 10.059], [9.166, 0.664, 8.873], [3.33, 0.616, 7.432], [4.938, 7.411, 8.971], [8.554, -0.049, 13.037], [4.761, 0.127, 6.893], [9.669, 2.254, 13.485], [0.37, 5.983, 12.393], [5.347, 4.935, 7.552], [3.516, 0.921, 11.532], [4.253, 4.158, 8.461], [0.752, 0.219, 13.903], [7.31, 9.97, 7.109], [1.267, 6.537, 9.951], [9.089, 8.209, 10.852], [4.71, 5.647, 6.236], [8.773, 3.581, 10.181], [0.608, 2.029, 7.882], [0.932, 1.259, 5.372], [1.12, 0.673, 10.148], [3.703, 7.352, 7.914], [3.607, 5.073, 10.955], [5.804, 9.42, 7.177], [5.092, 2.876, 10.627], [9.294, 5.696, 12.099], [8.168, 1.87, 6.727], [10.505, 1.478, 9.274], [9.794, 10.191, 6.604], [7.237, 2.796, 14.152], [6.214, 0.785, 11.784], [2.576, 7.327, 12.051], [0.265, 6.257, 5.483], [1.03, 7.616, 7.556], [5.348, 8.243, 6.109], [2.071, 10.156, 7.026], [5.714, 8.797, 8.681], [7.937, 3.423, 7.1], [10.134, 2.723, 10.2], [8.584, 0.428, 7.351], [2.629, 1.266, 10.226], [3.907, 3.806, 10.007], [1.102, 7.11, 11.461], [6.418, 3.913, 6.924], [10.377, 4.962, 6.39], [2.784, 7.264, 5.499], [4.612, 7.42, 10.534], [0.142, 8.44, 11.438], [9.177, 5.072, 10.614], [8.519, 7.1, 11.938], [0.256, 6.779, 8.721], [4.948, 1.814, 11.877], [7.937, 9.341, 10.91], [2.973, 2.084, 6.803], [9.452, 7.613, 9.347], [0.846, 8.879, 5.156], [4.758, 6.326, 13.062], [8.918, 4.305, 6.146], [8.315, 3.108, 13.051], [3.929, -0.647, 24.373], [10.549, 6.35, 22.91], [6.415, 1.101, 22.61], [8.997, 4.7, 20.199], [6.413, 4.6, 22.617], [1.025, 3.19, 16.825], [7.416, 1.314, 18.672], [10.34, 2.888, 20.742], [5.61, -0.294, 17.133], [4.908, 1.208, 19.185], [1.164, 8.099, 22.617], [10.203, 5.548, 16.026], [1.161, 4.601, 22.623], [3.945, 7.981, 20.416], [5.448, 2.758, 17.098], [2.636, 1.101, 24.002], [6.307, -0.356, 19.047], [9.178, 2.849, 24.378], [9.138, 1.106, 22.414], [3.161, 0.986, 15.535], [2.478, 9.363, 19.956], [3.891, 1.108, 22.418], [7.817, -0.449, 20.462], [10.549, 2.85, 22.906], [3.323, 0.807, 20.307], [10.155, 1.318, 18.649], [1.101, 2.752, 18.987], [8.923, 1.295, 20.205], [6.414, 8.1, 22.614], [4.588, 7.684, 18.599], [2.25, 4.448, 18.789], [3.89, 8.098, 22.421], [3.927, 2.85, 24.376], [9.136, 4.6, 22.421], [2.635, 4.599, 24.006], [3.659, 6.915, 16.957], [2.546, 6.539, 20.494], [8.678, 8.221, 20.278], [2.635, 8.099, 24.005], [0.997, 7.819, 19.775], [9.178, -0.647, 24.368], [9.176, 6.35, 24.38], [7.884, 8.099, 24.002], [10.407, 9.48, 20.78], [10.552, -0.649, 22.901], [6.736, 2.849, 24.427], [3.886, 4.6, 22.42], [7.886, 1.101, 23.998], [3.926, 6.35, 24.374], [5.302, -0.649, 22.903], [6.739, -0.648, 24.427], [1.486, 2.849, 24.433], [3.511, 4.59, 20.325], [7.884, 4.599, 24.004], [7.386, 4.683, 18.511], [6.148, 3.044, 19.088], [1.489, -0.649, 24.428], [1.486, 6.352, 24.437], [6.736, 6.351, 24.43], [2.726, 5.319, 16.044], [5.009, -0.721, 20.719], [4.881, 4.841, 18.833], [5.298, 2.85, 22.902], [9.138, 8.097, 22.419], [7.82, 3.025, 20.4], [5.075, 3.161, 20.773], [1.164, 1.102, 22.614], [5.299, 6.348, 22.904], [5.222, 6.383, 20.74], [4.258, 1.193, 17.093], [10.285, 6.485, 20.764], [2.52, 1.191, 18.394], [3.473, 9.528, 13.577], [4.503, 2.506, 13.233], [6.292, 9.149, 13.218], [1.747, 7.022, 17.902], [2.508, 2.635, 20.544], [1.073, 5.132, 17.094], [5.843, 6.437, 16.887], [3.445, 8.402, 15.872], [7.758, 6.346, 20.252], [7.221, 8.688, 15.592], [8.698, 2.898, 16.525], [1.936, 2.78, 14.109], [6.256, 6.301, 18.835], [10.214, 4.478, 18.639], [9.864, 8.154, 18.671], [5.391, 4.479, 14.788], [7.055, 8.209, 18.796], [0.936, -0.497, 16.768], [8.726, 4.709, 13.216]]}, "run_times": ["melt and quench of 2 cells with the learned potential PET-MAD, 64 runs (163 atoms): 2,093 to 5,482 s each on 4 vCPUs (AMD EPYC, Intel Xeon).", "r²SCAN relaxation, 128 runs (163 atoms): 359 to 2,235 s each on 16 vCPUs (AMD EPYC, Intel Xeon).", "HSE06 single point, 4 runs (163 atoms): 521 to 1,198 s each on 16 vCPUs (AMD EPYC, Intel Xeon)."]}